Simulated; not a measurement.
{"series": "Knocking atoms off bare W(110), then modified (added F: 4 in the cell, or 4.7 per nm²), along the normal", "what_changes": "the kicked atoms", "about": "These values are gathered from the members' own records, and the series may have further members that aren't given here. A pair of members is compared in the methods that have both. The methods disagree on it if two put it in opposite orders, each by more than any stated margin, and it's otherwise too close to tell if one is within that margin. Signs are counted likewise. A percentage is null where the mean size is within the margin. Agreement between methods doesn't show that they're right.", "quantities": [{"quantity": "the least kick that takes it off, in eV", "methods_and_checks": ["Molecular dynamics in r²SCAN in VASP, on few k-points, with each threshold found to within 3%. Where surfaces are compared, each has one site, chosen for its few bonds to the host, and beside a foreign atom if any is. It needn't be the easiest site. A group's atoms all get the same velocity, and the threshold for a recoil of just one of them could be quite different. A sample was searched again in other functionals. Three thresholds in r²SCAN were checked against electron-beam damage. A threshold's largest part is the energy to free an atom, which was checked by 24 elements' cohesive energies, without zero-point or spin–orbit terms. In r²SCAN those are a mean of 0.36 eV (6%) off, and the differences between elements 0.51 eV (25%), of which 94% have the right sign. The three thresholds meet the marks that were set beforehand, but those differences miss theirs, of 20%, so a comparison between elemental solids is rough."], "members": [{"member": "F from atom 60, with 3 bonds to W", "r²SCAN": 5.28}, {"member": "F from atom 61, with 2 bonds to W", "note": "Its own record lists doubts.", "r²SCAN": 5.53}, {"member": "W from atom 48, with 11 bonds to F and W", "note": "It probably has to squeeze past another atom.", "r²SCAN": 11.1}, {"member": "WF from atom 52, with 12 bonds to F and W", "r²SCAN": 11.4}, {"member": "WF₂ from atom 52, with 13 bonds to W", "r²SCAN": 11.0}]}, {"quantity": "the frozen removal energy, in eV", "methods_and_checks": ["In VASP, on few k-points. The energy to take the kicked atoms far away with every atom frozen, theirs and the slab's, as single points on the r²SCAN structure. The slab and the free atoms are each neutral, and each the lowest that a few starting spins led to. The other methods start from r²SCAN's electronic states, and only rVV10 has long-range dispersion. Nothing relaxes, so it's more than a desorption energy. It can't be measured."], "members": [{"member": "F from atom 60, with 3 bonds to W", "r²SCAN": 5.17, "r²SCAN+rVV10": 5.26, "PBEsol": 5.49, "RPBE": 4.7}, {"member": "F from atom 61, with 2 bonds to W", "note": "Its own record lists doubts.", "r²SCAN": 5.42, "r²SCAN+rVV10": 5.51, "PBEsol": 5.72, "RPBE": 4.95}, {"member": "W from atom 48, with 11 bonds to F and W", "r²SCAN": 9.47, "r²SCAN+rVV10": 9.89, "PBEsol": 10.8, "RPBE": 8.73}, {"member": "WF from atom 52, with 12 bonds to F and W", "r²SCAN": 9.85, "r²SCAN+rVV10": 10.33, "PBEsol": 10.99, "RPBE": 8.66}, {"member": "WF₂ from atom 52, with 13 bonds to W", "r²SCAN": 13.01, "r²SCAN+rVV10": 13.54, "PBEsol": 13.88, "RPBE": 11.19}], "agreement": {"margin": 0.1, "all methods": {"on_each_member's_sign": {"agree": 5, "disagree": 0}, "on_each_pair's_order": {"agree": 9, "disagree": 0, "too_close_to_tell": 1}}, "r²SCAN+rVV10 against r²SCAN": {"on_each_member's_sign": {"agree": 5, "disagree": 0}, "on_each_pair's_order": {"agree": 10, "disagree": 0}, "mean_difference": 0.322, "mean_absolute_difference_as_percent_of_the_mean_size": 3.8, "mean_absolute_difference_in_changes_between_members_as_percent_of_their_mean_size": 6.3}, "PBEsol against r²SCAN": {"on_each_member's_sign": {"agree": 5, "disagree": 0}, "on_each_pair's_order": {"agree": 10, "disagree": 0}, "mean_difference": 0.792, "mean_absolute_difference_as_percent_of_the_mean_size": 9.2, "mean_absolute_difference_in_changes_between_members_as_percent_of_their_mean_size": 14.3}, "RPBE against r²SCAN": {"on_each_member's_sign": {"agree": 5, "disagree": 0}, "on_each_pair's_order": {"agree": 9, "disagree": 0, "too_close_to_tell": 1}, "mean_difference": -0.938, "mean_absolute_difference_as_percent_of_the_mean_size": 10.9, "mean_absolute_difference_in_changes_between_members_as_percent_of_their_mean_size": 17.0}}}]}